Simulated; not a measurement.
{"formula": "BiInV2O8", "space_group": "P-3m1", "property": "phonon spectrum", "method": {"name": "harmonic phonons by finite displacements in r²SCAN", "program": "Our DFT code for the forces and phonopy 4.13 for the interpolation, with our own scripts for the force constants and sums", "known_error": "In our tests of r²SCAN, 11 of 136 crystals with a measured structure had an imaginary mode, and in 7 crystals whose lowest mode was at 20i to 73i cm⁻¹, VASP's lay within 9 cm⁻¹ of it."}, "notes": ["The force constants are from frozen waves at 4 distinct wavevectors, on a superlattice that is at least 11 Å across.", "The LO–TO splitting is from Born charges and ε∞ found by perturbation theory in our DFT code with r²SCAN.", "The optical frequencies at Γ are without the shift of the longitudinal modes.", "The zone's boundary is listed only where a wave doubles the cell.", "The dispersion's lines are in the reciprocal axes of the conventional cell, and run from Γ up to the wave that doubles the primitive cell. A point with * is interpolated, which is least sure for the lowest branches, and can make a real mode imaginary. At ζ = 0 the longitudinal modes have their shift for that direction.", "A negative frequency is an imaginary one.", "The vibrations are calculated without spin–orbit coupling, which can shift them with such heavy atoms.", "The remaining notes are on the crystal's structure and ground state.", "With spin–orbit coupling a gap in r²SCAN is usually too narrow, so it needn't be nearer the real one than the gap without."], "caution": "Some of these results are doubtful; see the notes after them.", "structure": {"cell": {"a": 5.658, "c": 6.529}, "sites": [["Bi", "1a", 0, 0, 0], ["In", "1b", 0, 0, 0.5], ["V", "2d", "1/3", "2/3", 0.2037], ["O", "2d", "1/3", "2/3", 0.9563], ["O", "6i", 0.1618, 0.8382, 0.278]], "relaxed_in": "r²SCAN", "starting_structure": "a calculated one from the Alexandria database"}, "values": {"has_imaginary_modes": true, "most_imaginary_frequency_cm-1": -80, "most_imaginary_at": "L", "highest_frequency_cm-1": 1008, "optical_frequencies_at_gamma_cm-1": [-53, -53, 101, 113, 123, 123, 126, 152, 152, 180, 180, 191, 191, 209, 258, 309, 309, 326, 349, 349, 390, 390, 402, 402, 430, 719, 719, 737, 737, 846, 893, 988, 989], "highest_longitudinal_frequency_at_gamma_cm-1": 1007, "frequencies_at_zone_boundary_cm-1": {"L": [-80, 8, 44, 64, 82, 93, 117, 125, 139, 154, 174, 184, 205, 206, 228, 234, 239, 254, 254, 305, 305, 325, 348, 386, 396, 398, 402, 438, 701, 752, 823, 833, 842, 879, 989, 993], "A": [-75, -75, 66, 66, 79, 79, 107, 124, 131, 136, 136, 137, 192, 192, 195, 213, 213, 268, 325, 325, 334, 334, 370, 375, 375, 417, 417, 444, 700, 700, 755, 755, 873, 887, 989, 1008], "M": [-62, -62, 10, 48, 55, 112, 130, 136, 153, 155, 168, 170, 187, 189, 223, 247, 249, 263, 271, 292, 298, 330, 362, 379, 393, 408, 408, 441, 718, 736, 776, 829, 856, 936, 986, 987]}, "dispersion_cm-1": {"(ζ, 0, 0)": {"ζ = 0": [-53, -52, 0, 0, 0, 101, 113, 123, 126, 143, 152, 152, 180, 180, 191, 209, 258, 279, 309, 310, 326, 349, 349, 390, 396, 402, 402, 430, 719, 719, 737, 846, 893, 912, 988, 989], "ζ = 1/4*": [-57, -33, 35, 41, 55, 86, 113, 132, 148, 149, 160, 162, 191, 195, 195, 204, 254, 273, 296, 306, 309, 330, 365, 383, 395, 405, 407, 435, 718, 737, 744, 842, 869, 929, 986, 988], "ζ = 1/2": [-62, -62, 10, 48, 55, 112, 130, 136, 153, 155, 168, 170, 187, 189, 223, 247, 249, 263, 271, 292, 298, 330, 362, 379, 393, 408, 408, 441, 718, 736, 776, 829, 856, 936, 986, 987]}, "(ζ, ζ, 0)": {"ζ = 0": [-53, -52, 0, 0, 0, 101, 113, 123, 126, 143, 152, 152, 180, 180, 191, 209, 258, 279, 309, 310, 326, 349, 349, 390, 396, 402, 402, 430, 719, 719, 737, 846, 893, 912, 988, 989], "ζ = 1/3*": [-65, -41, -41, 59, 105, 105, 148, 150, 150, 153, 153, 165, 207, 213, 213, 231, 231, 241, 271, 305, 305, 355, 359, 359, 392, 402, 402, 444, 734, 734, 780, 838, 838, 932, 986, 986], "ζ = 1/2": [-62, -62, 10, 48, 55, 112, 130, 136, 153, 155, 168, 170, 187, 189, 223, 247, 249, 263, 271, 292, 298, 330, 362, 379, 393, 408, 408, 441, 718, 736, 776, 829, 856, 936, 986, 987]}, "(0, 0, ζ)": {"ζ = 0": [-53, -53, 0, 0, 0, 113, 123, 123, 126, 152, 152, 169, 180, 180, 191, 191, 209, 270, 309, 309, 349, 349, 389, 390, 390, 402, 402, 430, 719, 719, 737, 737, 870, 893, 988, 1007], "ζ = 1/4*": [-62, -62, 35, 35, 71, 100, 100, 109, 129, 150, 150, 163, 182, 182, 201, 205, 205, 269, 314, 314, 344, 344, 378, 381, 381, 412, 412, 438, 708, 708, 748, 748, 871, 890, 988, 1007], "ζ = 1/2": [-75, -75, 66, 66, 79, 79, 107, 124, 131, 136, 136, 137, 192, 192, 195, 213, 213, 268, 325, 325, 334, 334, 370, 375, 375, 417, 417, 444, 700, 700, 755, 755, 873, 887, 989, 1008]}}, "density_of_states": {"bin_width_cm-1": 100, "percent_of_modes": [10, 23, 16, 16, 8, 0, 0, 8, 7, 7, 0], "percent_imaginary": 5.8}, "mean_frequency_cm-1": null, "zero_point_energy_meV_per_atom": null, "vibrational_entropy_J_per_K_mol_atoms": null, "isochoric_heat_capacity_J_per_K_mol_atoms": null}, "ground_state": {"method": "r²SCAN", "program": "our DFT code", "energy_above_hull_meV_per_atom": 87, "magnetic_order": "none"}, "notes_on_the_results": {"notes": ["There are imaginary modes at 4 of the 4 wavevectors that were calculated. The lowest calculated mode is 80i cm⁻¹ at L. It has 66% of its kinetic energy on O and 34% on Bi. O moves furthest. So the crystal would distort at 0 K, unless zero-point motion prevents it. Heat can make such a structure stable, which harmonic phonons can't show.", "The sums over the modes don't count as values, since they need every mode to be real. With every imaginary mode, which is 5.8% of all, taken as a real one of the same size, the sums over the zone give a mean frequency of 360 cm⁻¹, a zero-point energy of 67.0 meV per atom, and at 298 K an entropy of 24.1 and a heat capacity of 18.9 J/(K·mol of atoms). The lowest gap in the spectrum runs from 417 to 430 cm⁻¹.", "The remaining notes are on the crystal's structure and ground state.", "Without spin–orbit coupling, a wide gap in r²SCAN of an oxide of Bi is typically within about 10% of the measured edge of absorption."]}, "run_times": {"this_property": ["Our DFT code, r²SCAN single point, 13 runs (12 atoms, 144 k-points): 17 to 49 s each on 4 vCPUs (Intel Xeon), summing to 9.8 min.", "Our DFT code, r²SCAN single point, 29 runs (24 atoms, 72 k-points): 11 to 50 s each on 16 vCPUs, summing to 9.3 min.", "Our DFT code, r²SCAN DFPT permittivity and Born charges with their ground state (12 atoms, 4×4×4 k-mesh, further k-points of its own for the field's response): 13 s on 16 vCPUs (Intel Xeon).", "phonopy, phonon spectrum and thermal properties from given force constants (12 atoms): 4 s on 4 vCPUs (AMD EPYC).", "phonopy, phonon density of states from given force constants (12 atoms): 3 s on 4 vCPUs (AMD EPYC).", "phonopy, phonon dispersion from given force constants (12 atoms): 2 s on 4 vCPUs (AMD EPYC).", "Together these used 3.2 vCPU-hours."]}}